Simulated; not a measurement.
{"reaction": "As(SiMe3)Cl2 → AsCl2 + SiMe3", "what": "Loss of SiMe3 from dichloro(trimethylsilyl)arsine as a radical, in the gas", "ligands": {"SiMe3": "trimethylsilyl"}, "about": "Each species is calculated as one uncharged molecule in vacuum, in its lowest form found, whatever its form in a real solid, liquid or vapour. Molecules are chosen to fill series, and some have never been made.", "series": ["Loss of SiMe3 from M(SiMe3)Cl2 as a radical, in the gas", "Loss of X from AsCl2X as a radical, in the gas", "Loss of SiMe3 from As(SiMe3)Z2 as a radical, in the gas"], "method": {"program": "The DFT code, in Gaussian basis sets, with all electrons and scalar relativity (X2C).", "structures": "Shapes, conformers and spins were searched with the learned potential OrbMol-v2. The lowest few of each spin were then relaxed in PBE0-D3(BJ), which also gave the harmonic vibrations. That used x2c-TZVPPall on C and H, and the energies' basis on other atoms.", "energies": "Single points on those structures, each with a search for lower electronic states, in x2c-TZVPPall (quadruple zeta from K on) with added diffuse functions, and with no counterpoise correction. Open shells are unrestricted, and so is a singlet where that lowers it. Each species has the spin that is lowest in ωB97M-V, which is the main method. ωB97M(2) is a double hybrid.", "CCSD(T)": "On restricted Hartree–Fock orbitals, in x2c-TZVPPall, plus MP2's change on going to x2c-QZVPPall with added diffuse functions. Hf to Hg instead have cc-pwCVTZ-PP and cc-pwCVQZ-PP, with core potentials. The valence is correlated, with any shells just under it, and the rest is frozen. It isn't extrapolated to a complete basis.", "thermal_terms": "An ideal gas at 1 bar, of rigid rotors with PBE0-D3(BJ)'s unscaled harmonic vibrations. The entropy of modes under about 100 cm⁻¹ is damped by Grimme's formula. Only one conformer counts, so entropies and free energies of floppy molecules are rough. All the methods share these terms, and the spin–orbit shift.", "charges_and_bond_orders": "Intrinsic charges and spin populations come from the DFT code's own form of intrinsic atomic orbitals, and bond orders are Wiberg–Mayer indices in similar orbitals.", "spin_orbit_coupling": "Only degenerate radicals' first-order lowering is counted, from their PBE0 orbitals, or for a free atom from the DFT code's built-in PBE atom."}, "check_against_measurements": "On 36 measured main-group bond enthalpies (nearly all to H, halogens or alkyls, and none of them to Ga or In), ωB97M-V is off by a mean of 10 kJ/mol (3.1%), and passes the marks that were set beforehand. Its changes between like molecules are 18% off, and 40 of the 40 clear ones have the right sign. The other methods' mean errors are PBE0-D3(BJ) 4.7% on 39, r²SCAN-D4 5.4% on 39, ωB97M(2) 3.3%, CCSD(T) 3.3% on 38. Cases that the two ωB97M functionals were probably fitted to don't count for those.", "check_of_the_search": "Of 139 random reactions that were searched again, with 2.5 times the effort and other random starts, 0 of 263 species and 2 of 32 saddles came out over 4 kJ/mol lower. The largest fall in a barrier was 41 kJ/mol (13%). The reaction enthalpies moved by a mean of 0.1 kJ/mol (0.04%). That leaves out 1 whose repeat hadn't ended.", "products_less_reactants": {"enthalpy_at_298_K_kJ_per_mol": {"ωB97M-V": 268.7, "PBE0-D3(BJ)": 258.6, "r²SCAN-D4": 246.1, "ωB97M(2)": 272.1, "CCSD(T)": 267.9}, "agreement": "The 5 values agree on its sign. They span 26 kJ/mol, or 10% of ωB97M-V's.", "its_parts_kJ_per_mol": {"ωB97M-V electronic energy": 276.1, "spin–orbit shift": 0.0, "PBE0-D3(BJ) zero-point energy": -7.0, "heating to 298 K": -0.4}, "PBE0-D3(BJ)_entropy_at_298_K_J_per_mol_K": 177, "ωB97M-V_Gibbs_energy_at_1_bar_kJ_per_mol": {"298 K": 216, "500 K": 179, "700 K": 142}, "D3(BJ)_dispersion's_part_of_PBE0's_value_kJ_per_mol": 18.9}, "the_broken_bond_in_PBE0-D3(BJ)": {"ligand": "SiMe3", "distances_Å": {"As–Si": 2.411}, "bond_order": 0.86, "relaxed_force_constant_N_per_m": 143, "ligand's_intrinsic_charge_e": 0.2, "ligand's_Bader_charge_e": 0.57, "electronic_energy_to_part_the_unrelaxed_fragments_kJ_per_mol": 269, "their_relaxation_afterwards_kJ_per_mol": {"the rest": -2, "the ligand": -1}}, "ceilings_on_the_rate": {"method": "A rough ceiling, as no path was searched: the equilibrium constant, times the rate at which the two products would rejoin if every collision of hard spheres 5 Å across did so, and at most kT/h. A barrier to rejoining, a change of spin or the need to line up makes the real rate lower, perhaps by powers of ten. It's the forward rate alone, in the high-pressure limit, so a small molecule at a reactor's pressure can be far slower, and a surface far faster. The rates aren't checked against measurements, and an error of 10 kJ/mol changes one 8-fold at 300 °C. The methods share their entropies, whose error can be tenfold too, and isn't in the spread.", "200 °C": {"log10_of_the_rate_per_s": {"ωB97M-V": -10.5, "PBE0-D3(BJ)": -9.4, "r²SCAN-D4": -8.0, "ωB97M(2)": -10.9, "CCSD(T)": -10.5}, "spread_across_methods_in_powers_of_ten": 2.9, "in_ωB97M-V": {"set_by": "the products' parting", "ΔH_kJ_per_mol": 266, "log10_of_the_prefactor_of_exp(−ΔH/RT)_per_s": 18.9}}, "300 °C": {"log10_of_the_rate_per_s": {"ωB97M-V": -5.4, "PBE0-D3(BJ)": -4.4, "r²SCAN-D4": -3.3, "ωB97M(2)": -5.7, "CCSD(T)": -5.3}, "spread_across_methods_in_powers_of_ten": 2.4, "in_ωB97M-V": {"set_by": "the products' parting", "ΔH_kJ_per_mol": 265, "log10_of_the_prefactor_of_exp(−ΔH/RT)_per_s": 18.8}}, "400 °C": {"log10_of_the_rate_per_s": {"ωB97M-V": -1.7, "PBE0-D3(BJ)": -1.0, "r²SCAN-D4": 0.0, "ωB97M(2)": -2.0, "CCSD(T)": -1.7}, "spread_across_methods_in_powers_of_ten": 2.0, "in_ωB97M-V": {"set_by": "the products' parting", "ΔH_kJ_per_mol": 263, "log10_of_the_prefactor_of_exp(−ΔH/RT)_per_s": 18.7}}}, "species": [{"species": "As(SiMe3)Cl2", "name": "dichloro(trimethylsilyl)arsine", "formula": "C3H9AsCl2Si", "spin": "singlet", "starts_relaxed": {"by the learned potential": 24, "by DFT, until clearly higher": 1}, "in_PBE0-D3(BJ)": {"bonds_to_the_centre": [{"ligand": "SiMe3", "count": 1, "distances_Å": {"As–Si": 2.411}, "bond_order": 0.86, "relaxed_force_constant_N_per_m": 143, "ligand's_intrinsic_charge_e": 0.2}, {"ligand": "Cl", "count": 2, "distances_Å": {"As–Cl": 2.196}, "bond_order": 0.89, "relaxed_force_constant_N_per_m": 210, "ligand's_intrinsic_charge_e": -0.31}], "angles_degrees": {"Cl–As–Cl": [101], "Cl–As–Si": [94]}, "centre's_charge_e": {"intrinsic": 0.41, "Bader": 0.42}, "dipole_moment_D": 3.39, "highest_filled_level_eV": -6.87, "orbital_gap_eV": 5.29, "zero_point_energy_kJ_per_mol": 300.3, "entropy_at_298_K_J_per_mol_K": 461, "strongest_harmonic_infrared_bands_[cm⁻¹,km/mol]": [[380, 62], [398, 23], [754, 24], [863, 321], [1272, 76]], "atoms_Å": "As 0.000 0.000 0.000; C -3.330 0.168 -0.782; Si -1.791 -0.627 -1.487; C -1.875 -2.493 -1.404; C -1.412 -0.018 -3.205; H -3.230 1.255 -0.762; H -3.534 -0.177 0.234; H -4.197 -0.080 -1.399; H -0.937 -2.938 -1.742; H -2.076 -2.844 -0.390; H -2.676 -2.863 -2.050; H -2.220 -0.298 -3.886; H -1.312 1.068 -3.217; H -0.483 -0.453 -3.574; Cl -0.008 2.109 -0.614; Cl 1.581 -0.808 -1.293"}}, {"species": "AsCl2", "name": "arsenic dichloride", "formula": "AsCl2", "spin": "doublet", "⟨S²⟩_in_ωB97M-V": 0.753, "starts_relaxed": {"by the learned potential": 8, "by DFT, until clearly higher": 3}, "in_PBE0-D3(BJ)": {"bonds_to_the_centre": [{"ligand": "Cl", "count": 2, "distances_Å": {"As–Cl": 2.158}, "bond_order": 1.02, "relaxed_force_constant_N_per_m": 240, "ligand's_intrinsic_charge_e": -0.25}], "angles_degrees": {"Cl–As–Cl": [101]}, "centre's_charge_e": {"intrinsic": 0.51, "Bader": 0.94}, "centre's_intrinsic_spin_population": 0.87, "dipole_moment_D": 1.55, "highest_filled_level_eV": -6.62, "orbital_gap_eV": 3.27, "zero_point_energy_kJ_per_mol": 5.9, "entropy_at_298_K_J_per_mol_K": 300, "strongest_harmonic_infrared_bands_[cm⁻¹,km/mol]": [[161, 1], [402, 94], [425, 27]], "atoms_Å": "As 0.000 0.000 0.000; Cl -0.636 -0.340 2.035; Cl 1.791 -1.202 -0.069"}}, {"species": "SiMe3", "name": "trimethylsilyl radical", "formula": "C3H9Si", "smiles": "C[Si](C)C", "spin": "doublet", "⟨S²⟩_in_ωB97M-V": 0.751}], "run_times": ["search over shapes, conformers and spins, with the learned potential OrbMol-v2, 3 runs (3 to 16 atoms): 11 to 30 s each on 4 vCPUs (AMD EPYC, Intel Xeon).", "PBE0-D3(BJ) relaxations and vibrations, in the DFT code (16 atoms): 120 s on 8 vCPUs (AMD EPYC).", "single points in four functionals, with PBE0's charges and bond orders, in the DFT code (16 atoms): 92 s on 8 vCPUs (AMD EPYC).", "PBE0-D3(BJ) relaxations and vibrations, in the DFT code, 2 runs (3 to 13 atoms): 36 to 106 s each on 4 vCPUs (AMD EPYC).", "single points in four functionals, with PBE0's charges and bond orders, in the DFT code, 2 runs (3 to 13 atoms): 32 to 38 s each on 4 vCPUs (AMD EPYC).", "CCSD(T) in a triple-zeta basis, and MP2 in a quadruple-zeta one, in the DFT code, 2 runs (13 to 16 atoms): 49 to 326 s each on 16 vCPUs (AMD EPYC).", "CCSD(T) in a triple-zeta basis, and MP2 in a quadruple-zeta one, in the DFT code (3 atoms): 23 s on 4 vCPUs (AMD EPYC).", "PBE0-D3(BJ) single points of the two unrelaxed fragments, in the DFT code (3 atoms): 6 s on 4 vCPUs (AMD EPYC)."]}